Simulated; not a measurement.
{"formula": "YFeRh4Ga2", "space_group": "P4/mmm", "property": "magnetic moments under pressure", "method": {"name": "r²SCAN, from cells of slightly less and more volume with the shape and atoms relaxed, at 0 K", "program": "dft", "known_error": "In our tests of r²SCAN on three strongly magnetic metals, the net moment's fall with pressure was within 12% of the measured one in two of them, but three times too small in YFe₂, and in 29 crystals whose d ln m/d ln V was 1 or more, another meta-GGA found no magnetic order in half, and typically differed by a factor of two in the rest."}, "notes": ["The remaining notes are on the crystal's structure and ground state.", "r²SCAN puts the magnetic metals Cr, Fe and Co too low in energy beside many of their compounds, so one that has been made can seem unstable, most of all where that element is among its competing phases.", "r²SCAN can give a metal moments that are too large, or that the real one lacks, and can choose the wrong order."], "caution": "The crystal's structure or ground state is in some doubt; see the notes after the results.", "structure": {"cell": {"a": 4.295, "c": 6.468}, "sites": [["Y", "1a", 0, 0, 0], ["Fe", "1d", 0.5, 0.5, 0.5], ["Rh", "4i", 0, 0.5, 0.2749], ["Ga", "1b", 0, 0, 0.5], ["Ga", "1c", 0.5, 0.5, 0]], "relaxed_in": "r²SCAN", "starting_structure": "a calculated one from the Open Quantum Materials Database"}, "values": {"log_moment_slope_with_log_volume": 0.46, "hydrostatic_bulk_modulus_GPa": 177}, "ground_state": {"method": "r²SCAN", "program": "dft", "energy_above_hull_meV_per_atom": 35, "magnetic_order": "ferromagnetic", "kind_of_order_is_decided_in_this_method": false}, "notes_on_the_results": {"notes": ["With 2% less and more volume (steps of 0.02 in ln V), and the shape and atoms relaxed, in the same magnetic order, the pressure changes by +3.72 and −3.38 GPa, which is a bulk modulus of 177 GPa. Each 1% of volume changes a by 0.32% and c by 0.35%.", "The integral of the spin density's size, which is 0.65 μB per atom, changes by −0.94% when squeezed and by +0.88% when stretched, so d ln m/d ln V is 0.46. The net moment changes by −0.020 and +0.016 μB per formula unit.", "The remaining notes are on the crystal's structure and ground state.", "The magnetic order is undecided, since the lowest states are too close to rank with confidence."]}, "run_times": {"this_property": ["r²SCAN relaxation in a fixed cell, 5 runs (8 atoms, 720 k-points, spin-polarised): from 10 s (1 step) to 24 s (3 steps) on 16 vCPUs, summing to 81 s."]}}